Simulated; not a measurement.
{"formula": "La5RhAu2", "space_group": "Pbam", "property": "Bader charges", "method": {"name": "r²SCAN, with Bader's analysis of the density", "program": "our DFT code", "known_error": "In our tests on over 100 crystals, our DFT code's and VASP's mean charges of an element differed by 0.01 e in the median, and by about 0.3 e at most, in perchlorates, where our DFT code's match a calculation with all the electrons."}, "notes": ["Sites are numbered by element in the order of the structure's list, and are given only where an element's atoms differ by 0.05 e or more.", "A Bader charge is not an oxidation state: in a salt it's usually smaller, and in an alloy it also counts how the atoms share the space.", "Our own script averages the atoms' charges, and gives any maximum of the density on a bond between two like atoms of a non-metal or metalloid to those atoms.", "Electrons between the atoms, as in an electride, count as an atom's unless the density has a maximum there.", "The values leave out spin–orbit coupling."], "caution": "The crystal's structure or ground state is in some doubt; see the notes after the results.", "structure": {"cell": {"a": 9.253, "b": 12.389, "c": 4.173}, "sites": [["La", "2a", 0, 0, 0], ["La", "4g", 0.144, 0.2946, 0], ["La", "4h", 0.1789, 0.5792, 0.5], ["Rh", "2c", 0, 0.5, 0], ["Au", "4h", 0.0746, 0.8226, 0.5]], "relaxed_in": "r²SCAN", "starting_structure": "a calculated one from the Alexandria database"}, "values": {"mean_charges_e": {"La": 1.13, "Rh": -1.84, "Au": -1.9}, "charges_of_unlike_sites_e": {"La1": 0.99, "La2": 1.27, "La3": 1.06}, "mean_basin_volumes_Å3": {"La": 26.8, "Rh": 30.8, "Au": 37.1}}, "ground_state": {"method": "r²SCAN", "program": "our DFT code", "energy_above_hull_meV_per_atom": 13, "magnetic_order": "none"}, "notes_on_the_results": {"notes": ["The remaining notes are on the crystal's structure and ground state.", "The crystal lies 13 meV per atom above another structure of this formula, one built by analogy with a form of La₅RhSb₂, in space group Pnma."]}, "run_times": {"this_property": ["Our DFT code, r²SCAN single point with Bader charges (16 atoms, 192 k-points): 29 s on 16 vCPUs (AMD EPYC)."]}}